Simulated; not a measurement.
{"formula": "BaYFe2O5", "space_group": "Pmma", "property": "electric field gradients and quadrupole couplings", "method": {"name": "r²SCAN+U (U = 2.5 eV on Fe)", "program": "dft", "known_error": "In our tests on 74 crystals, none a known magnet or with a U, 83 quadrupole couplings lay typically 10% from the measured ones, but small ones can be far off, and in four salts with nearly degenerate d orbitals Fe's Mössbauer splittings were mostly 1.6 to 3 times too large."}, "notes": ["The gradients are for atoms at rest. Vzz is the tensor's principal value of largest size. A coupling is the size of eQVzz/h, for the isotope's tabulated quadrupole moment Q (Stone, IAEA, INDC(NDS)-0833, 2021). A site's number counts its element's sites in the structure's order.", "The gradients are those of the magnetic state, whose order, uneven filling of the orbitals or slight distortion can give a site a gradient or an asymmetry that the structure's symmetry forbids. Where it makes a site's atoms differ, the largest is given. An NQR line leaves out the hyperfine field of that order, which would split it.", "The remaining notes are on the crystal's structure and ground state.", "In our tests on oxides, the gap in r²SCAN with a U missed measured ones by 0.5 eV on average, and was about as often too wide as too narrow.", "r²SCAN+U can choose the wrong magnetic order, or give one to a crystal that really has none."], "caution": "Some of these results are doubtful; see the notes after them.", "structure": {"cell": {"a": 8.069, "b": 3.844, "c": 7.568}, "sites": [["Ba", "2a", 0, 0, 0], ["Y", "2c", 0, 0, 0.5], ["Fe", "2f", 0.25, 0.5, 0.255], ["Fe", "2f", 0.25, 0.5, 0.731], ["O", "2e", 0.25, 0, 0.3143], ["O", "2e", 0.25, 0, 0.6775], ["O", "2f", 0.25, 0.5, 0.0051], ["O", "4j", 0.0127, 0.5, 0.3126]], "relaxed_in": "r²SCAN+U (U = 2.5 eV on Fe)", "starting_structure": "a measured one from the Crystallography Open Database"}, "values": {"sites": {"Ba": {"Vzz_1e21_V_per_m2": 7.8, "asymmetry": 0.24, "isotope": "137Ba", "quadrupole_coupling_size_MHz": 44.5, "highest_NQR_line_MHz": 22.5}, "Y": {"Vzz_1e21_V_per_m2": -2.05, "asymmetry": 0.8}, "Fe1": {"Vzz_1e21_V_per_m2": 4.11, "asymmetry": 0.67}, "Fe2": {"Vzz_1e21_V_per_m2": 11.1, "asymmetry": 0.55}, "O1": {"Vzz_1e21_V_per_m2": 4.54, "asymmetry": 0.62, "Vzz_axis": "along b", "isotope": "17O", "quadrupole_coupling_size_MHz": 2.81, "highest_NQR_line_MHz": 0.793}, "O2": {"Vzz_1e21_V_per_m2": 3.62, "asymmetry": 0.27, "Vzz_axis": "along b (towards a neighbouring Fe)", "isotope": "17O", "quadrupole_coupling_size_MHz": 2.24, "highest_NQR_line_MHz": 0.663}, "O3": {"Vzz_1e21_V_per_m2": 5.16, "asymmetry": 0.19, "Vzz_axis": "along c (towards a neighbouring Fe)", "isotope": "17O", "quadrupole_coupling_size_MHz": 3.19, "highest_NQR_line_MHz": 0.951}, "O4": {"Vzz_1e21_V_per_m2": 4.06, "asymmetry": 0.39, "Vzz_axis": "towards a neighbouring Fe", "isotope": "17O", "quadrupole_coupling_size_MHz": 2.51, "highest_NQR_line_MHz": 0.732}}}, "ground_state": {"method": "r²SCAN+U", "program": "dft", "energy_above_hull_meV_per_atom": 19, "magnetic_order": "antiferromagnetic"}, "notes_on_the_results": {"notes": ["By Löwdin's projections, O1's p orbital along the axis of Vzz holds 1.66 electrons, and the two across it 1.73 each on average; O3's p orbital along the axis of Vzz holds 1.65 electrons, and the two across it 1.73 each on average; O4's p orbital along the axis of Vzz holds 1.67 electrons, and the two across it 1.72 each on average. These counts move charge from anions to cations, so they compare only between sites with like neighbours, and to about 0.03 electron. In our tests an imbalance of under 0.2 electron followed the gradient poorly.", "Where the asymmetry is near 1, Vzz's sign and axis say little.", "The remaining notes are on the crystal's structure and ground state.", "The lowest calculated mixture of competing phases rests on the fitted energy of Fe, with which that metal's compounds are usually off by 0.1 eV for each of its atoms, and seldom by over 0.3. Alloys and other metal-rich compounds of Fe are left out in r²SCAN+U, and one of them might lower the mixture.", "The electrons with a U may settle in several states, and this is the lowest that a search found in this cell."]}, "run_times": {"this_property": ["r²SCAN+U single point with electric field gradients (36 atoms, 96 k-points, spin-polarised): 27 s on 16 vCPUs (AMD EPYC).", "r²SCAN+U single point (36 atoms, 96 k-points, spin-polarised): 42 s on 16 vCPUs (AMD EPYC).", "Together these used 18 vCPU-minutes."]}}